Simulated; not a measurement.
{"formula": "Ba2ScTaO6", "space_group": "Fm-3m", "property": "point defect", "of": {"defect": "N on O's site"}, "method": {"name": "DD-RSH-CAM supercell at one k-point, with the atoms held where r²SCAN left them after a search in PBEsol, and corrected for its size", "program": "VASP 6.6.1, with our DFT code for the band gap and the permittivities, and pydefect 0.10.1 for the correction", "known_error": "Four deep acceptors' levels were 0.4 to 1.2 eV deeper than measured."}, "notes": ["Charges from +1 to −1 were calculated, in a supercell of 60 atoms whose images lie 10.1 Å apart. There, at one mean-value k-point, away from Γ, VASP relaxed ten defect structures with PBEsol, and then, with r²SCAN, the best at each charge that the defect held. A relaxation stops, often at its first step in the second functional, once it is predicted to gain under 4 meV more in the first or 8 meV in the second, and that gain is counted. One that runs out of steps may have up to 50 meV left. The size correction (after Kumagai and Oba) uses a static permittivity of 38.", "Each charge's spin was chosen at a k-point that splits degenerate levels, and in PBEsol unless another came close there, so a higher one may be the true one. Only the nearest neighbours are listed, so longer bonds may be left out.", "The remaining notes are on the crystal's structure and ground state.", "In a wide-gap oxide of Ti, V, Nb, Ta, Mo or W, the gap in r²SCAN is typically 0 to 15% below the measured edge of absorption, by our tests."], "caution": "Some of these results are doubtful; see the notes after them.", "structure": {"cell": {"a": 8.237}, "sites": [["Ba", "8c", 0.25, 0.25, 0.25], ["Sc", "4a", 0, 0, 0], ["Ta", "4b", 0.5, 0.5, 0.5], ["O", "24e", 0.2574, 0, 0]], "relaxed_in": "r²SCAN", "starting_structure": "a calculated one from the Materials Project"}, "values": {"host_band_gap_eV": 5.84, "stable_charges": [1, 0, -1], "transition_levels": [{"charges": "+1/0", "above_valence_band_eV": 2.33, "below_conduction_band_eV": 3.51}, {"charges": "0/-1", "above_valence_band_eV": 2.65, "below_conduction_band_eV": 3.19}]}, "ground_state": {"method": "r²SCAN", "program": "our DFT code", "energy_above_hull_meV_per_atom": 0, "magnetic_order": "none"}, "notes_on_the_results": {"notes": ["VASP then ran DD-RSH-CAM on three of the defect's structures and on the perfect cell, with the atoms held. Those are the states that were stable in r²SCAN or might become so, and the hybrid hasn't tested any other charge. The valence-band top is the perfect cell's highest level, moved by r²SCAN's step from its k-point to the true top, and the gap of 5.8 eV is DD-RSH-CAM's by our DFT code. These values leave out spin–orbit coupling, which narrows the ground state's gap by 0.07 eV. DD-RSH-CAM's share of exact exchange falls from 100% at short range to 22% at long range, which is the inverse of the crystal's electronic permittivity, and is half way between at 0.3 Å. Where a band edge is made of d levels whose shell isn't full, DD-RSH-CAM's gap can be far too wide: by 1 to 3 eV in the monoxides from MnO to NiO (Liu et al., 2020, J. Phys.: Condens. Matter 32, 015502). In our tests it is 0.7 eV too wide in TiO₂, whose shell is empty, and in LiCoO₂, whose cobalt has no moment, it is 6.5 eV where HSE06 gives 4.2.", "As the Fermi level rises through the gap, the defect's charge goes from +1 to 0, then −1. (+1/0) lies 2.33 eV above the valence-band top and 3.51 eV below the conduction-band bottom. (0/−1) lies 2.65 eV above the valence-band top and 3.19 eV below the conduction-band bottom.", "Counting from the valence-band top, the study from r²SCAN's energies, in HSE06's gap of 4.7 eV, has (+1/0) at 1.44 eV; (0/−1) at 1.83 eV. That puts (+1/0) 3.22 eV and (0/−1) 2.82 eV below HSE06's conduction-band bottom.", "At a charge of −1, it has 1 Ta at 1.90 Å and 1 Sc at 2.11 Å, where O had 1 Ta at 2.00 Å and 1 Sc at 2.12 Å. At a charge of 0, with one unpaired electron and 69% of the atoms' spin on one N, it has 1 Ta at 2.05 Å, 1 Sc at 2.17 Å and 4 Ba at 2.94 Å, where O had 1 Ta at 2.00 Å, 1 Sc at 2.12 Å and 4 Ba at 2.91 Å. At a charge of +1, with two unpaired electrons and 71% of the atoms' spin on one N, it has 1 Ta at 2.16 Å, 1 Sc at 2.22 Å and 4 Ba at 2.97 Å, where O had 1 Ta at 2.00 Å, 1 Sc at 2.12 Å and 4 Ba at 2.91 Å.", "At a charge of +1, DD-RSH-CAM leaves a force of 1.0 eV/Å, net of any in the perfect cell, on an atom, so that state might gain up to some tenths of an eV by relaxing."]}, "run_times": {"this_property": ["Our DFT code, r²SCAN DFPT permittivity and Born charges with their ground state (10 atoms, 4×4×4 k-mesh, further k-points of its own for the field's response): 13 s on 4 vCPUs (AMD EPYC).", "Our DFT code, RPA@r²SCAN dielectric matrix at one q-point with its ground state (10 atoms, 4 k-points, 1,254 empty bands, 150 eV screening cutoff): 7 s on 16 vCPUs (AMD EPYC).", "Our DFT code, DD-RSH-CAM single point (10 atoms, 4×4×4 k-mesh): 21 s on 16 vCPUs (AMD EPYC).", "Our DFT code, HSE06 single point (10 atoms, 4×4×4 k-mesh): 11 s on 16 vCPUs (AMD EPYC).", "Our DFT code, r²SCAN single point with band energies (10 atoms, 5×5×5 k-mesh, bands at 4 k-points): 7 s on 4 vCPUs (AMD EPYC).", "Our DFT code, r²SCAN DFPT Γ-point phonons, permittivity and Born charges with their ground state (10 atoms, 4×4×4 k-mesh, further k-points of its own for the field's response): 33 s on 4 vCPUs (AMD EPYC).", "pydefect, finite-size charge corrections, 11 runs: 2 to 4 s each on 4 vCPUs, summing to 33 s.", "Its runs, timed or not, include those on the perfect crystal, and the semilocal search for the defect's structures."]}}